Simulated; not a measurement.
{"formula": "Cu3Ga7", "space_group": "Im-3m", "property": "relaxed structure and formation energy", "method": {"name": "r²SCAN", "program": "dft", "known_error": "On alloys and other crystals with few anions or none in our tests, it missed measured formation enthalpies by 0.05 eV per atom and volumes by 1.5% on average. Its competing phases and elements may have used any of our builds. Put on one zero, their energies agreed within 0.13 meV per atom in nine of ten, but about one magnetic run in fifty ended in another state."}, "notes": ["A learned potential took the relaxation's first steps, and DFT finished it. No distortion of lower symmetry was looked for, except any that an order of spins or orbitals brings, so the crystal may be unstable against one.", "The hull is built from a list of measured and predicted phases of these elements, in the same method. Most of those were relaxed by a learned potential and then loosely by DFT, which in a few left the potential's cell as it was.", "In our tests the cohesive energies of 22 transition metals missed by 0.4 eV per atom on average, and a compound carries its elements' errors in proportion.", "The states at the Fermi level are averaged over about 0.1 eV.", "A label such as Ga1 counts that element's sites, in the structure's order.", "The formation energy is relative to fcc Cu and α-Ga.", "Our list of phases has no other structure of this formula, so none was compared."], "values": {"formation_energy_eV_per_atom": -0.006, "energy_above_hull_meV_per_atom": 84, "cohesive_energy_eV_per_atom": 3.16, "band_gap_eV": 0.0, "states_at_fermi_level_per_eV_per_atom": 0.27, "unenhanced_sommerfeld_coefficient_mJ_per_K2_per_mol_of_atoms": 0.64, "density_g_per_cm3": 7.13, "volume_Å3_per_atom": 15.81, "magnetic_order": "none", "dimensions_of_bonding": 3, "is_polar": false, "nearest_neighbours_Å": {"Cu–Ga": 2.52, "Ga–Ga": 2.52}, "neighbours": {"Cu": "8 Ga (4 at 2.52 and 4 at 2.53 Å) and 1 Cu at 2.65 Å", "Ga1": "4 Cu at 2.52 Å and 4 Ga at 3.03 Å", "Ga2": "4 Ga (1 at 2.52 and 3 at 2.84 Å) and 3 Cu at 2.53 Å"}, "lowest_mixture_of_other_formulas": [{"formula": "CuGa2", "space_group": "Fm-3m", "share_of_atoms": 0.9, "formation_energy_eV_per_atom": -0.099, "structure_is_by_analogy": true}, {"formula": "Ga", "share_of_atoms": 0.1}], "energy_above_that_mixture_meV_per_atom": 84}, "structure": {"cell": {"a": 8.583}, "sites": [["Cu", "12e", 0.3458, 0, 0], ["Ga", "12d", 0.25, 0, 0.5], ["Ga", "16f", 0.1652, 0.1652, 0.1652]], "relaxed_in": "r²SCAN", "before_relaxation": {"source": "a calculated one from the Alexandria database", "space_group": "Im-3m", "cell": {"a": 8.725}, "sites": [["Cu", "12e", 0.3459, 0, 0], ["Ga", "12d", 0.25, 0, 0.5], ["Ga", "16f", 0.1648, 0.1648, 0.1648]]}}, "notes_on_the_results": {"notes": ["The CuGa₂ in the mixture lies 21 meV per atom below a measured form, which is in space group P4/mmm (COD 1524302).", "The relaxed crystal is itself among the listed phases, one from Alexandria.", "No lower state came from starting with parallel or opposed spins.", "Its electrons could fill whole bands, but these overlap the next by at least 1.33 eV."]}, "run_times": {"relaxation_and_ground_state": ["The learned potential PET-MAD, first guess at the structure, which DFT may not use (20 atoms): 16 s on 4 vCPUs (Intel Xeon).", "r²SCAN single point, 7 runs (20 atoms): from 12 s (5×5×5 k-mesh, light settings) to 38 s (7×7×7 k-mesh) on 4 vCPUs (Intel Xeon), summing to 2.9 min.", "r²SCAN single point, 5 runs (spin-polarised, light settings): from 11 s (20 atoms, 5×5×5 k-mesh) to 32 s (40 atoms, 54 k-points) on 16 vCPUs, summing to 90 s.", "r²SCAN relaxation (20 atoms, 5×5×5 k-mesh, 4 steps): 7 s on 16 vCPUs (Intel Xeon).", "r²SCAN single point with band energies (20 atoms, 6×6×6 k-mesh, bands at 47 k-points): 21 s on 16 vCPUs (Intel Xeon).", "Together these used 44 vCPU-minutes."]}}